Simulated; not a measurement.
{"formula": "BaTeO3", "space_group": "Pnma", "property": "spin–orbit splittings at the band edges", "method": {"name": "r²SCAN with spin–orbit coupling", "program": "dft", "known_error": "In our tests on 11 semiconductors with no atom heavier than tellurium, r²SCAN's split-off energies were typically 5% under the measured ones (in Carrier and Wei, arXiv:cond-mat/0403409), while its gaps are usually too narrow, and its spin splittings have had only one test against measurement (Sakano et al., arXiv:1205.3005)."}, "notes": ["The bands, and so the gap, were made self-consistent with spin–orbit coupling, with no atom moved.", "The crystal has an inversion, which with time reversal keeps every level twofold, so no band's spins are split.", "The remaining notes are on the crystal's structure and ground state.", "The gap in r²SCAN is typically 20 to 30% too narrow, by our tests."], "values": {"r²SCAN_gap_without_the_coupling_eV": 3.58, "r²SCAN_gap_with_the_coupling_eV": 3.55, "valence_top_at": "Γ", "conduction_bottom_at": "Γ", "valence_spin_splitting_meV": 0, "valence_spin_splitting_coefficient_α_eV_Å": 0, "conduction_spin_splitting_meV": 0, "conduction_spin_splitting_coefficient_α_eV_Å": 0}, "measured": ["Measured on BaTeO3 (P21/m): band gap 3.7 eV (powder, diffuse reflectance).", "Measured on BaTeO3 (P21/m): optical gap 3.8 eV (from a Tauc plot for direct transitions, at an unstated temperature, by diffuse reflectance, on a powder)."], "structure": {"cell": {"a": 14.916, "b": 6.149, "c": 12.374}, "sites": [["Ba", "4c", 0.0062, 0.25, 0.1382], ["Ba", "4c", 0.1937, 0.25, 0.8567], ["Ba", "4c", 0.485, 0.25, 0.8722], ["Te", "4c", 0.1612, 0.25, 0.3865], ["Te", "4c", 0.3147, 0.25, 0.1508], ["Te", "4c", 0.361, 0.25, 0.5958], ["O", "4c", 0.0417, 0.25, 0.4248], ["O", "4c", 0.3433, 0.25, 0.0043], ["O", "4c", 0.4761, 0.25, 0.6543], ["O", "8d", 0.1171, 0.52, -0.0007], ["O", "8d", 0.1168, 0.5238, 0.7112], ["O", "8d", 0.1566, 0.0185, 0.2884]], "relaxed_in": "r²SCAN", "starting_structure": "a measured one from the Crystallography Open Database"}, "ground_state": {"method": "r²SCAN", "program": "dft", "energy_above_hull_meV_per_atom": 0, "magnetic_order": "none"}, "notes_on_the_results": {"notes": ["Without the coupling, neither edge is a threefold level that lies clear of the other bands, so no split-off energy is given."]}, "run_times": {"this_property": ["r²SCAN+SOC single point with band energies (60 atoms, 8 k-points, with a search for the band edges over many further k-points): 88 s on 16 vCPUs (AMD EPYC)."]}}